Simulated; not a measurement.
{"molecule": "InCl3(NH3)", "what": "The cross section and rate for the ionisation of amminetrichloroindium by electrons, with its polarisability, in the gas", "formula": "H3Cl3InN", "ligands": {"NH3": "ammine"}, "about": "Each species is calculated as one molecule in vacuum, in its lowest form found. Molecules are chosen to fill series, and some have never been made.", "series": ["The ions of MCl3(NH3), in the gas", "The ions of In(NH3)X3, in the gas", "The ions of InCl3L (L neutral), in the gas", "The ions of InClₙ(NH3), in the gas"], "method": {"structure": "The lowest form found of the neutral, a singlet, from starts that the learned potential OrbMol-v2 proposed. It was relaxed in ωB97X-D3(BJ), in PySCF.", "cross_section": "The binary-encounter-Bethe (BEB) model of Kim and Rudd (Phys. Rev. A 50, 3954), a formula with no fitted constant, on the binding and kinetic energies of Hartree–Fock orbitals from PySCF 2.15.1. Those are in def2-TZVP. The level with the largest share (95%) of the orbital that ωB97X-D3(BJ)'s ion lacks is moved to ωB97M-V's vertical ionisation energy, as is any that lies above that, and the others keep Hartree–Fock's energies, which are often too deep. The rates depend strongly on those levels, so they're rougher than the peak. It's the total over all the ions that a collision gives, but leaves out excitation followed by autoionisation. Orbitals of like energies are listed together. Atoms beyond Ne have that basis uncontracted, and SBKJC core potentials, after Huo and Kim (Chem. Phys. Lett. 319, 576). Ionisation from those cores is left out.", "on_G₀W₀'s_levels": "The same sum, on ωB97X-D3(BJ)'s orbitals in that basis, with their binding energies from PySCF's G₀W₀ (density-fitted, by analytic continuation), and with no level moved. Each estimates a band of the photoelectron spectrum, without spin–orbit coupling, though beyond about 20 eV a real band often breaks up into satellites. Levels that DFT puts deeper than 40 eV only keep DFT's energies, and are marked so. A level's make-up is Löwdin's, in the free atoms' orbitals.", "dipole_and_polarisability": "ωB97M-V without its VV10 term, in PySCF, with all electrons in x2c-TZVPPall and diffuse functions. The polarisability is the electronic part alone, from the dipole in small static fields."}, "checks_against_measurements": ["On 13 measured peak cross sections of main-group molecules (etchants, CO2 and halides of Si, Ga, Ge and Sn), BEB on Hartree–Fock's levels is off by a mean of 1.54 Å² (20.6%), and it misses the limits that were set beforehand (20% in values, 50% in their differences, and 85% of those with the right sign). Its mean signed error is -9.8%, and its largest is 3.71 Å². Its differences between related molecules are 38% off, and 10 of the 11 that are clearly not zero have the right sign. On those 13, BEB on G₀W₀'s levels is off by 22.7%, and misses the limits too. On 7 more (alcohols, oxides of nitrogen and C2H2), which are too few to judge, the two are off by 12.5% and 20.6%, or 16.1% and 19.5% with a rough value for SiMe4.", "The rates, and the cross sections away from the peak, aren't checked.", "On 240 measured photoelectron bands up to 20 eV, of 50 small closed-shell molecules with no metal (matched in order), G₀W₀ is off by a mean of 0.24 eV (1.6%) and at most 1.0 eV, which passes the limit of 3% that was set beforehand. On 58 measured first bands of closed shells, many with heavy atoms, G₀W₀ is off by a mean of 0.15 eV (1.3%) and at most 0.5 eV, which passes the limit of 3% that was set beforehand. Radicals' aren't checked.", "On 16 measured polarisabilities (of hydrides, halides, three metallocenes and OsO4), ωB97M-V is off by a mean of 0.31 Å³ (3.6%), which passes the limit of 6% that was set beforehand, as do its trends. It had no case like this one, so this counts as unchecked."], "vertical_ionisation_energy_eV": {"ωB97M-V": 11.16, "PBE0-D3(BJ)": 10.65, "r²SCAN-D4": 10.34, "B2GP-PLYP-D3(BJ)": 11.03, "CCSD(T)": 11.22}, "Hartree–Fock_orbitals_[binding_eV,kinetic_eV,electrons]": [[12.0, 23.4, 2, "moved to the ionisation energy"], [12.1, 25.8, 4, "moved to the ionisation energy"], [12.3, 24.3, 6], [13.3, 23.3, 4], [14.3, 30.9, 2], [17.0, 31.8, 2], [20.3, 36.8, 4], [28.0, 55.4, 6], [29.3, 122.4, 4], [30.2, 80.4, 6], [34.3, 50.0, 2], [98.8, 89.6, 6], [146.0, 59.6, 2], [426.1, 601.8, 2]], "BEB_cross_section_Å²": {"12 eV": 0.29, "15 eV": 2.4, "20 eV": 6.08, "30 eV": 10.9, "50 eV": 15.0, "70 eV": 15.9, "100 eV": 15.4, "200 eV": 12.3, "500 eV": 7.31, "1000 eV": 4.46}, "its_peak": {"eV": 74, "Å²": 15.9}, "BEB_rate_coefficient_for_Maxwellian_electrons_m³_per_s": {"kT = 2 eV": {"value": 3.1e-16, "with_the_methods'_highest_and_lowest_ionisation_energies": [3.1e-16, 4.4e-16]}, "kT = 3 eV": {"value": 3e-15, "with_the_methods'_highest_and_lowest_ionisation_energies": [2.9e-15, 3.7e-15]}, "kT = 5 eV": {"value": 2.1e-14, "with_the_methods'_highest_and_lowest_ionisation_energies": [2.1e-14, 2.4e-14]}, "kT = 10 eV": {"value": 1.1e-13, "with_the_methods'_highest_and_lowest_ionisation_energies": [1.1e-13, 1.2e-13]}}, "on_G₀W₀'s_levels": {"G₀W₀_levels_[binding_eV,kinetic_eV,electrons,make-up]": [[11.3, 26.4, 4, "98% Cl 3p"], [11.4, 24.0, 6, "99% Cl 3p"], [11.6, 27.0, 2, "85% Cl 3p"], [12.5, 23.8, 4, "89% Cl 3p"], [13.4, 33.8, 2, "46% Cl 3p, 35% N 2p"], [15.8, 29.2, 2, "41% N 2p, 28% Cl 3p"], [19.2, 37.7, 4, "66% N 2p, 30% H 1s"], [23.8, 68.3, 4, "47% Cl 3s, 46% In 4d"], [24.4, 76.3, 2, "54% In 4d, 38% Cl 3s"], [25.5, 120.6, 4, "99% In 4d"], [25.7, 56.9, 2, "49% Cl 3s, 43% In 4d"], [25.9, 66.1, 4, "53% In 4d, 41% Cl 3s"], [30.4, 50.6, 2, "61% N 2s, 33% H 1s"], [86.3, 89.8, 6, "100% In 4p", "DFT's"], [129.4, 60.4, 2, "99% In 4s", "DFT's"], [394.7, 601.4, 2, "100% N 1s", "DFT's"]], "BEB_cross_section_Å²": {"12 eV": 0.362, "15 eV": 2.88, "20 eV": 6.84, "30 eV": 12.2, "50 eV": 16.5, "70 eV": 17.4, "100 eV": 16.8, "200 eV": 13.4, "500 eV": 7.93, "1000 eV": 4.83}, "its_peak": {"eV": 72, "Å²": 17.4}, "BEB_rate_coefficient_for_Maxwellian_electrons_m³_per_s": {"kT = 2 eV": 3.7e-16, "kT = 3 eV": 3.5e-15, "kT = 5 eV": 2.4e-14, "kT = 10 eV": 1.2e-13}, "agreement": "Its first level, at 11.32 eV, is 1% above ωB97M-V's vertical ionisation energy without its spin–orbit shift. Its peak is 9% above that on Hartree–Fock's levels, and its rate at kT = 3 eV is 16% above theirs."}, "in_ωB97M-V": {"dipole_moment_D": 5.81, "mean_polarisability_Å³": 13.2}, "atoms_in_ωB97X-D3(BJ)_Å": "In 0.000 0.000 0.000; Cl -1.682 -1.411 0.745; Cl -0.619 1.902 -1.173; Cl 1.988 0.053 1.193; N 0.723 -1.245 -1.762; H 0.613 -0.725 -2.627; H 1.705 -1.478 -1.645; H 0.190 -2.107 -1.829", "run_times": ["ωB97X-D3(BJ) relaxations of a neutral species, with its vibrations, and its single points in four functionals and with spin–orbit coupling, and its ions at that structure, its Hartree–Fock orbitals and its dipole in small fields, in PySCF (8 atoms): 406 s on 8 vCPUs (AMD EPYC).", "ωB97X-D3(BJ) single points of a neutral and its cation, with the neutral's Hartree–Fock orbitals and G0W0 levels, in PySCF (8 atoms): 132 s on 4 vCPUs (AMD EPYC)."]}